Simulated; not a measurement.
{"formula": "Th2NiB10", "space_group": "Pbam", "property": "plasma frequency and Fermi velocity", "method": {"name": "r²SCAN", "program": "The DFT code and BoltzTraP2 26.3.1", "known_error": "In our tests on 28 metals, its plasma frequencies missed the measured ones by 13% in the median and were mostly too high, most of all in the magnets Fe and FeSn, at 1.7 and 2.6 times the measured."}, "notes": ["BoltzTraP2 interpolated the bands from 936 irreducible k-points. The sums over the Fermi surface are at 300 K, without spin–orbit coupling. The plasma frequency is Drude's, unscreened. All electrons are taken to have one mean free path λ, which isn't calculated. Correlations that make electrons heavier are left out."], "values": {"plasma_frequency_eV": 4.08, "rms_fermi_velocity_1e5_m_per_s": 5.04, "resistivity_times_mean_free_path_1e-16_ohm_m2": 15.9, "lowest_plasma_frequency_eV": 3.5, "highest_plasma_frequency_eV": 4.35, "resistivity_times_mean_free_path_along_best_axis_1e-16_ohm_m2": 14.5, "resistivity_times_mean_free_path_along_worst_axis_1e-16_ohm_m2": 19.3}, "structure": {"cell": {"a": 5.641, "b": 11.2, "c": 4.178}, "sites": [["Th", "4g", 0.1938, 0.3639, 0], ["Ni", "2b", 0, 0, 0.5], ["B", "4h", 0.0351, 0.1882, 0.5], ["B", "4h", 0.1254, 0.5405, 0.5], ["B", "4h", 0.1534, 0.697, 0.5], ["B", "8i", 0.2005, 0.1135, 0.2001]], "relaxed_in": "r²SCAN", "starting_structure": "a measured one from the Crystallography Open Database"}, "ground_state": {"method": "r²SCAN", "program": "dft", "energy_above_hull_meV_per_atom": 0, "magnetic_order": "none"}, "notes_on_the_results": {"notes": ["The plasma frequency is 4.35 eV along c, 4.34 along a and 3.50 along b, with a root mean square of 4.08. On their own k-mesh, these sums have 0.25 states per eV and atom at the Fermi level.", "The resistivity times λ is 14.5 × 10⁻¹⁶ Ω m² along a, 14.8 along c and 19.3 along b, with a harmonic mean of 15.9."]}, "run_times": {"this_property": ["r²SCAN single point with band energies, 7 runs (26 atoms, 180 k-points): from 11 s (bands at 64 k-points) to 46 s (bands at 936 k-points) on 16 vCPUs (AMD EPYC), summing to 3.7 min.", "BoltzTraP2, band interpolation and Boltzmann transport, 4 runs (26 atoms, 7 bands): from 4 s (64 irreducible k-points) to 8 s (936 irreducible k-points) on 4 vCPUs (Intel Xeon), summing to 21 s.", "Together these used 60 vCPU-minutes."]}}